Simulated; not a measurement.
{"material": "amorphous SiO₂/largely crystalline HfO₂ with an oxide layer of 75% Nb and 25% Zr", "family": "dipole layers between amorphous silica and largely crystalline hafnia", "design": {"dopant": "Nb", "codopant": "Zr", "share": 25}, "added_cations_1e14_per_cm2": {"Nb": 5.44, "Zr": 1.81}, "method": "Learned potentials made this structure. NEP89 quenched the two films, and PET-MAD relaxed them, and then, with every mass set to 25 u, melted the middle of the stack at 5000 K, held it at 3200 K for 4.5 ps, cooled it to 1400 K in 9 ps and then to 100 K, and relaxed it. r²SCAN at 500 eV (PAW, Γ point, dipole correction) then relaxed it for up to 12 steps, towards 0.12 eV/Å. Atoms tagged 0 stayed where the potentials put them, and those tagged 2 moved as one body. The undoped stacks' and crystalline oxides' values were calculated beforehand in the DFT code, with the same PAW files. A threshold shift is the vacuum step of a blank, which is the same stack with a layer of HfO₂, less this stack's.", "check_against_measurements": "This method missed its check: for six elements, differences between mean shifts were 0.32 V off, where 0.25 was allowed and predicting no change gives 0.44. That supports a large change's direction, and not its size. The other quantities are unchecked. No measured shift was compared for Nb. No measured shift was compared for Zr.", "limits": "There is no silicon channel, gate metal or fixed charge, and the layer was put at the interface by hand. The potentials have no explicit long-range electrostatics. PET-MAD's energies favour large dipoles more than r²SCAN's do, so it probably exaggerates differences between layers. The slab's free faces can set its gap. The melt's height is fixed by an assumed volume for each oxide, which the added thickness mostly repeats.", "note": "This is one small glass. Its step scatters from glass to glass by 0.6 to 1.2 V, depending on the layer, so only the mean of many is a prediction. A state's shares are as the DFT code divides it among the atoms, and another division would give other shares.", "zero_of_the_shifts": "The blank only adds HfO₂ to HfO₂, which should shift nothing, yet its vacuum step lies 0.26 ± 0.05 V from that of the stack with no layer, for an unknown cause. So the zero of these shifts is unsure by about that much, and those from the blank were mostly more negative than the measured ones. This layer's mean shift is negative from the blank and positive from the stack with no layer, so the calculation doesn't show which way it moves a threshold.", "threshold_shift_of_all_cells_V": {"mean": -0.156, "standard_error": 0.06, "cells": 126, "mean_from_the_stack_with_no_layer": 0.112}, "r2SCAN": {"vacuum_step_hafnia_less_silica_eV": -1.678, "slab_gap_eV": 3.331, "highest_filled_state_shares": {"O": 0.96, "Si": 0.02, "Hf": 0.01, "Zr": 0.0, "Nb": 0.01}, "lowest_empty_state_shares": {"O": 0.32, "Si": 0.0, "Hf": 0.06, "Zr": 0.0, "Nb": 0.61}, "threshold_shift_V": 0.623, "largest_force_left_eV_per_angstrom": 0.273, "dopants": {"Nb": {"effective_coordination_number": 4.66, "oxygen_bond_angstrom": 1.916, "share_of_its_oxygens_on_Si": 0.33, "share_of_its_oxygens_on_Hf": 0.52}, "Zr": {"effective_coordination_number": 6.07, "oxygen_bond_angstrom": 2.133, "share_of_its_oxygens_on_Si": 0.09, "share_of_its_oxygens_on_Hf": 0.82}}, "Si_O_Si_bridges": 43, "oxygens_on_one_Si": 10, "O_O_bonds": 0}, "structure_from_the_learned_potentials": {"cell_angstrom": [10.5, 10.5, 30.0], "elements": "O Si O O O Si Si Si Si O O Si O O Si O O Si O O O Si O O O O O Si Si Si O O O O O Si O Si O Si O O O Si Si O O O Si Si O O Si O Si O O O O O O Si O O Si O O O O O O Si Hf O O Hf O Hf O Hf O O Hf O Hf O O O O O Hf Hf Hf O O Hf O O O Hf O Hf O Hf O O O O Hf Hf Hf Hf O Hf O O O Hf O O O O O Hf O Hf O O O O Hf O O O O Hf O O O O O Hf O O O Zr O O Nb O Zr O Nb O O O Nb O O O Nb O O O O O O Nb O Nb O", "tags": "000101101000011110101101111000110100010111000001100111101000011001010111222211211122221111112221221122221111221112222112212122111112211121222211111111111111111111111111111", "positions_angstrom": [[9.705, 2.914, 5.492], [5.353, 4.503, 6.902], [2.316, 9.972, 6.016], [3.719, 3.262, 12.032], [0.91, 6.389, 7.832], [1.024, 5.515, 13.323], [0.82, 10.413, 12.492], [0.956, 6.766, 6.233], [2.31, 6.773, 11.256], [6.154, 0.969, 8.098], [7.594, 1.298, 5.93], [10.492, 2.656, 8.642], [0.578, 3.699, 7.546], [8.312, 8.26, 10.552], [4.89, 2.556, 11.197], [1.705, 7.618, 10.018], [1.524, 10.426, 10.976], [9.18, 1.547, 6.268], [5.499, 10.07, 10.225], [6.654, 5.392, 6.523], [2.474, 4.898, 13.608], [2.328, 10.199, 15.24], [1.204, 1.643, 9.02], [9.585, 1.152, 20.356], [0.262, 5.946, 14.664], [8.24, 1.396, 14.632], [0.131, 4.502, 12.406], [7.882, 5.614, 7.528], [3.874, 9.891, 6.553], [2.011, 6.292, 9.018], [1.284, 6.858, 12.482], [8.564, 3.269, 12.04], [5.508, 2.968, 6.385], [3.816, 7.022, 11.741], [10.183, 0.298, 5.918], [0.75, 9.684, 6.482], [4.953, 0.424, 5.85], [7.987, 6.85, 9.894], [9.308, 1.839, 7.867], [3.328, 3.531, 13.579], [9.684, 10.473, 9.963], [6.492, 6.236, 10.212], [0.666, 5.363, 5.41], [6.073, 1.426, 6.532], [3.725, 6.947, 6.715], [9.153, 5.271, 6.684], [5.13, 4.514, 8.523], [2.248, 5.332, 10.309], [9.508, 4.31, 11.202], [10.303, 4.247, 6.225], [4.221, 5.457, 6.258], [10.07, 3.47, 9.952], [0.754, 0.115, 9.503], [5.531, 9.339, 12.775], [6.282, 4.72, 9.637], [3.804, 10.355, 8.117], [6.016, 3.663, 10.799], [2.442, 7.147, 5.779], [4.506, 8.368, 6.478], [0.769, 9.697, 8.115], [0.193, 8.203, 6.016], [6.084, 10.423, 11.713], [1.854, 9.922, 13.677], [7.91, 7.113, 8.179], [4.909, 0.551, 9.067], [5.575, 1.408, 12.115], [7.689, 4.542, 8.75], [4.328, 1.857, 9.838], [3.37, 6.848, 8.312], [10.049, 9.384, 12.312], [9.031, 5.777, 10.639], [8.948, 9.626, 11.136], [0.851, 6.513, 24.152], [0.843, 2.511, 22.584], [0.851, 5.036, 22.768], [4.349, 1.259, 24.164], [4.084, 8.746, 18.72], [5.966, 10.244, 19.145], [2.6, 5.363, 24.584], [0.899, 2.26, 20.427], [8.347, 6.877, 15.856], [7.87, 9.002, 19.066], [6.098, 3.922, 23.058], [6.101, 0.111, 24.59], [0.847, 1.256, 24.164], [7.847, 10.29, 22.77], [6.081, 1.175, 20.675], [2.564, 3.662, 20.816], [4.5, 6.174, 18.956], [9.604, 8.791, 20.957], [6.13, 5.007, 19.402], [4.322, 2.298, 20.444], [7.849, 6.512, 24.154], [4.346, 7.76, 22.576], [0.849, 10.291, 22.762], [7.639, 0.904, 16.566], [2.598, 2.553, 24.538], [7.844, 2.513, 22.578], [9.478, 1.595, 17.336], [2.571, 10.159, 19.278], [6.101, 7.802, 24.532], [7.848, 1.261, 24.162], [4.35, 10.287, 22.775], [2.599, 3.921, 23.062], [9.736, 3.662, 20.847], [0.838, 3.582, 18.808], [2.572, 1.096, 20.755], [4.255, 0.836, 18.907], [6.099, 9.174, 23.06], [9.598, 9.177, 23.048], [7.469, 8.068, 17.211], [2.719, 5.029, 19.052], [5.641, 7.332, 16.817], [4.35, 6.507, 24.159], [2.593, 7.805, 24.529], [9.591, 2.557, 24.54], [7.845, 7.762, 22.569], [0.759, 7.565, 20.426], [2.596, 8.904, 20.899], [9.6, 5.368, 24.582], [4.348, 5.036, 22.769], [2.59, 6.402, 20.556], [9.599, 7.808, 24.519], [4.335, 7.535, 20.454], [4.346, 2.509, 22.579], [2.598, 9.173, 23.054], [0.758, 6.056, 18.953], [2.8, 6.028, 17.151], [7.541, 1.034, 18.7], [5.966, 8.939, 20.801], [7.859, 7.591, 20.495], [9.6, 0.113, 24.58], [6.099, 5.361, 24.582], [8.853, 9.653, 16.866], [9.469, 6.279, 20.546], [7.822, 2.269, 20.412], [2.594, 0.111, 24.583], [6.139, 6.39, 20.85], [7.848, 5.04, 22.767], [0.851, 7.762, 22.566], [6.096, 2.554, 24.533], [9.597, 3.924, 23.063], [6.11, 3.662, 20.958], [3.825, 0.372, 15.391], [7.697, 10.464, 11.715], [0.798, 2.317, 16.766], [2.508, 8.919, 16.272], [3.977, 7.364, 14.804], [4.956, 7.558, 13.188], [7.595, 6.478, 18.67], [9.689, 10.376, 18.649], [4.461, 3.736, 19.022], [9.222, 5.291, 15.536], [7.888, 3.872, 19.129], [5.923, 2.024, 16.441], [4.638, 3.645, 14.574], [9.307, 2.548, 13.7], [6.341, 6.568, 13.275], [1.189, 0.594, 15.952], [2.605, 2.331, 14.345], [4.156, 2.216, 15.802], [6.338, 9.864, 17.115], [0.801, 8.98, 18.949], [10.46, 3.216, 15.118], [8.223, 4.21, 14.495], [1.093, 0.997, 18.683], [2.863, 2.792, 17.026], [9.738, 4.845, 19.207], [9.556, 4.678, 17.284], [3.786, 7.505, 16.706], [0.102, 1.345, 12.904]]}, "structure_after_r2SCAN": {"cell_angstrom": [10.5, 10.5, 30.0], "elements": "O Si O O O Si Si Si Si O O Si O O Si O O Si O O O Si O O O O O Si Si Si O O O O O Si O Si O Si O O O Si Si O O O Si Si O O Si O Si O O O O O O Si O O Si O O O O O O Si Hf O O Hf O Hf O Hf O O Hf O Hf O O O O O Hf Hf Hf O O Hf O O O Hf O Hf O Hf O O O O Hf Hf Hf Hf O Hf O O O Hf O O O O O Hf O Hf O O O O Hf O O O O Hf O O O O O Hf O O O Zr O O Nb O Zr O Nb O O O Nb O O O Nb O O O O O O Nb O Nb O", "tags": "000101101000011110101101111000110100010111000001100111101000011001010111222211211122221111112221221122221111221112222112212122111112211121222211111111111111111111111111111", "positions_angstrom": [[9.705, 2.914, 5.492], [5.353, 4.503, 6.902], [2.316, 9.972, 6.016], [3.806, 3.427, 12.009], [0.91, 6.389, 7.832], [0.834, 5.47, 13.271], [0.682, 10.316, 12.438], [0.956, 6.766, 6.233], [2.181, 6.775, 11.26], [6.154, 0.969, 8.098], [7.594, 1.298, 5.93], [10.492, 2.656, 8.642], [0.578, 3.699, 7.546], [8.149, 8.312, 10.506], [4.891, 2.598, 11.172], [1.644, 7.617, 9.995], [1.461, 10.377, 10.964], [9.18, 1.547, 6.268], [5.469, 10.081, 10.246], [6.654, 5.392, 6.523], [2.28, 4.85, 13.542], [1.937, 10.124, 15.243], [1.204, 1.643, 9.02], [8.994, 0.827, 20.012], [0.019, 5.802, 14.606], [7.812, 1.233, 14.341], [-0.037, 4.478, 12.335], [7.882, 5.614, 7.528], [3.874, 9.891, 6.553], [2.011, 6.292, 9.018], [1.121, 6.829, 12.457], [8.445, 3.167, 11.747], [5.508, 2.968, 6.385], [3.669, 7.106, 11.759], [10.183, 0.298, 5.918], [0.75, 9.684, 6.482], [4.953, 0.424, 5.85], [7.918, 6.879, 9.871], [9.308, 1.839, 7.867], [3.258, 3.578, 13.516], [9.641, 10.484, 9.915], [6.438, 6.241, 10.193], [0.666, 5.363, 5.41], [6.073, 1.426, 6.532], [3.725, 6.947, 6.715], [9.153, 5.271, 6.684], [5.13, 4.514, 8.523], [2.204, 5.339, 10.32], [9.414, 4.312, 11.101], [10.303, 4.247, 6.225], [4.221, 5.457, 6.258], [10.105, 3.554, 9.884], [0.727, 0.112, 9.488], [5.535, 9.422, 12.826], [6.28, 4.721, 9.623], [3.804, 10.355, 8.117], [6.047, 3.65, 10.766], [2.442, 7.147, 5.779], [4.506, 8.368, 6.478], [0.769, 9.697, 8.115], [0.193, 8.203, 6.016], [6.055, 10.474, 11.72], [1.658, 9.781, 13.644], [7.91, 7.113, 8.179], [4.909, 0.551, 9.067], [5.533, 1.453, 12.12], [7.689, 4.542, 8.75], [4.317, 1.867, 9.834], [3.37, 6.848, 8.312], [9.945, 9.264, 12.21], [8.955, 5.815, 10.624], [8.866, 9.64, 11.061], [0.246, 6.155, 23.743], [0.238, 2.153, 22.175], [0.246, 4.678, 22.359], [3.744, 0.901, 23.756], [3.625, 8.388, 18.395], [5.383, 9.885, 18.77], [1.996, 5.004, 24.176], [0.313, 1.904, 20.07], [8.016, 6.596, 15.593], [7.227, 8.599, 18.666], [5.494, 3.564, 22.649], [5.496, -0.248, 24.182], [0.243, 0.898, 23.755], [7.242, 9.931, 22.361], [5.462, 0.812, 20.283], [2.003, 3.294, 20.398], [3.919, 5.807, 18.526], [8.989, 8.469, 20.537], [5.565, 4.623, 18.974], [3.706, 1.93, 20.029], [7.245, 6.154, 23.746], [3.741, 7.402, 22.168], [0.244, 9.933, 22.354], [7.075, 0.628, 16.208], [1.993, 2.194, 24.13], [7.24, 2.154, 22.17], [8.856, 1.305, 17.013], [1.963, 9.792, 18.762], [5.497, 7.444, 24.123], [7.244, 0.902, 23.754], [3.745, 9.929, 22.367], [1.994, 3.562, 22.654], [9.077, 3.342, 20.478], [0.178, 3.274, 18.536], [1.98, 0.721, 20.311], [3.669, 0.494, 18.476], [5.494, 8.816, 22.651], [8.993, 8.818, 22.64], [6.977, 7.754, 16.812], [2.132, 4.642, 18.504], [5.171, 6.91, 16.555], [3.745, 6.149, 23.751], [1.988, 7.447, 24.121], [8.987, 2.198, 24.132], [7.24, 7.404, 22.161], [0.186, 7.21, 20.009], [2.019, 8.541, 20.446], [8.995, 5.009, 24.173], [3.744, 4.678, 22.36], [1.984, 6.03, 20.068], [8.995, 7.449, 24.111], [3.737, 7.13, 20.086], [3.741, 2.15, 22.17], [1.993, 8.815, 22.646], [0.087, 5.732, 18.526], [2.204, 5.922, 16.782], [6.988, 0.621, 18.364], [5.383, 8.576, 20.433], [7.284, 7.222, 20.113], [8.996, -0.246, 24.171], [5.495, 5.002, 24.174], [8.311, 9.36, 16.518], [8.913, 5.941, 20.284], [7.217, 1.903, 20.025], [1.99, -0.248, 24.174], [5.559, 6.022, 20.406], [7.244, 4.681, 22.358], [0.247, 7.403, 22.157], [5.491, 2.195, 24.125], [8.992, 3.566, 22.655], [5.511, 3.315, 20.545], [3.379, 0.35, 15.475], [7.672, 10.55, 11.668], [0.115, 2.2, 16.605], [2.037, 8.979, 16.458], [3.485, 7.718, 14.716], [4.668, 7.76, 13.233], [7.241, 6.01, 18.332], [9.092, 10.055, 18.31], [3.924, 3.366, 18.58], [8.894, 5.033, 15.228], [7.281, 3.454, 18.71], [5.467, 1.864, 16.282], [4.312, 3.748, 14.756], [8.954, 2.35, 13.43], [5.921, 6.666, 13.58], [0.735, 0.598, 15.662], [2.61, 2.214, 14.062], [3.666, 2.212, 15.787], [5.782, 9.527, 16.684], [0.175, 8.644, 18.573], [10.069, 3.062, 14.819], [7.896, 4.063, 14.079], [0.471, 0.682, 18.311], [2.154, 2.934, 16.806], [9.052, 4.571, 18.886], [9.04, 4.223, 16.922], [3.352, 7.325, 16.591], [-0.116, 1.217, 12.772]]}, "run_times": ["melt and quench of 2 cells with the learned potential PET-MAD, 64 runs (171 atoms): 4,089 to 6,558 s each on 4 vCPUs (AMD EPYC).", "r²SCAN relaxation, 128 runs (171 atoms): 105 to 1,025 s each on 16 vCPUs (AMD EPYC, Intel Xeon).", "HSE06 single point, 4 runs (171 atoms): 503 to 756 s each on 16 vCPUs (AMD EPYC)."]}